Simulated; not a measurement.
{"formula": "Cr2RhIr5", "space_group": "Amm2", "property": "electric field gradients and quadrupole couplings", "method": {"name": "r²SCAN", "program": "dft", "known_error": "These runs use the DFT code's usual PAW data, as the ground state did."}, "notes": ["The gradients are for atoms at rest. Vzz is the tensor's principal value of largest size. A coupling is the size of eQVzz/h, for the isotope's tabulated quadrupole moment Q (Stone, IAEA, INDC(NDS)-0833, 2021). A site's number counts its element's sites in the structure's order.", "Spin–orbit coupling is left out, which can move the gradients at and beside Ir. In our tests it moved some heavy elements' by next to nothing, and Bi's in Bi₂Se₃ by over half.", "The gradients are those of the magnetic state, whose order, uneven filling of the orbitals or slight distortion can give a site a gradient or an asymmetry that the structure's symmetry forbids. Where it makes a site's atoms differ, the largest is given. An NQR line leaves out the hyperfine field of that order, which would split it.", "The remaining notes are on the crystal's structure and ground state.", "r²SCAN puts the magnetic metals Cr, Fe and Co too low in energy beside many of their compounds, so one that has been made can seem unstable, most of all where that element is among its competing phases.", "r²SCAN can give a metal moments that are too large, or that the real one lacks, and can choose the wrong order."], "caution": "Some of these results are doubtful; see the notes after them.", "values": {"sites": {"Cr1": {"Vzz_1e21_V_per_m2": -0.99, "asymmetry": 0.57, "isotope": "53Cr", "quadrupole_coupling_size_MHz": 3.59, "highest_NQR_line_MHz": 1.89}, "Cr2": {"Vzz_1e21_V_per_m2": 0.42, "asymmetry": 0.08, "isotope": "53Cr", "quadrupole_coupling_size_MHz": 1.52, "highest_NQR_line_MHz": 0.761}, "Rh": {"Vzz_1e21_V_per_m2": -1.55, "asymmetry": 0.99}, "Ir1": {"Vzz_1e21_V_per_m2": 4.35, "asymmetry": 0.78, "Vzz_axis": "along b (towards a neighbouring Cr)", "isotope": "191Ir", "quadrupole_coupling_size_MHz": 85.8, "highest_NQR_line_MHz": 47.1}, "Ir2": {"Vzz_1e21_V_per_m2": -6.43, "asymmetry": 0.9, "Vzz_axis": "along a", "isotope": "191Ir", "quadrupole_coupling_size_MHz": 127, "highest_NQR_line_MHz": 71.5}, "Ir3": {"Vzz_1e21_V_per_m2": 4.64, "asymmetry": 0.08, "Vzz_axis": "towards a neighbouring Cr", "isotope": "191Ir", "quadrupole_coupling_size_MHz": 91.5, "highest_NQR_line_MHz": 45.8}}}, "structure": {"cell": {"a": 4.309, "b": 5.412, "c": 9.354}, "sites": [["Cr", "2a", 0, 0, 0], ["Cr", "2b", 0.5, 0, 0.3332], ["Rh", "2a", 0, 0, 0.4986], ["Ir", "2b", 0.5, 0, 0.8344], ["Ir", "4d", 0, 0.2479, 0.2503], ["Ir", "4e", 0.5, 0.249, 0.0823]], "relaxed_in": "r²SCAN", "starting_structure": "a calculated one from the Open Quantum Materials Database"}, "ground_state": {"method": "r²SCAN", "program": "dft", "energy_above_hull_meV_per_atom": 38, "magnetic_order": "ferromagnetic"}, "notes_on_the_results": {"notes": ["By Löwdin's projections in the DFT code, Ir1's d orbitals hold 7.84 electrons, and dxy + dx²−y² − (dxz + dyz)/2 − dz² is −0.03, with z along the axis of Vzz; Ir2's d orbitals hold 7.85 electrons, and dxy + dx²−y² − (dxz + dyz)/2 − dz² is +0.04, with z along the axis of Vzz; Ir3's d orbitals hold 7.85 electrons, and dxy + dx²−y² − (dxz + dyz)/2 − dz² is −0.03, with z along the axis of Vzz. These counts move charge from anions to cations, so they compare only between sites with like neighbours, and to about 0.03 electron. A positive imbalance makes Vzz more positive, but uneven p orbitals, which aren't counted, often outweigh it.", "The gradient at Ir1, Ir2 and Ir3 is less sure than the known error says.", "At Cr1, Cr2 and Rh, a coarser mesh of k-points may change the gradient by up to a quarter, or by 0.04 × 10²¹ V/m² where it is small.", "Where the asymmetry is near 1, Vzz's sign and axis say little."]}, "run_times": {"this_property": ["r²SCAN single point with electric field gradients (8 atoms, 3,510 k-points, spin-polarised): 3.2 min on 16 vCPUs (Intel Xeon).", "r²SCAN single point with electric field gradients on a coarser k-mesh as a check (8 atoms, 1,872 k-points, spin-polarised): 2.6 min on 16 vCPUs (Intel Xeon).", "r²SCAN single point (8 atoms, 864 k-points, spin-polarised): 50 s on 16 vCPUs (AMD EPYC).", "Together these used 1.8 vCPU-hours."]}}